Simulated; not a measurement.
{"formula": "Hf3Ir2Zn", "space_group": "P4/mmm", "property": "plasma frequency and Fermi velocity", "method": {"name": "r²SCAN", "program": "The DFT code and BoltzTraP2 26.3.1", "known_error": "In our tests on 28 metals, its plasma frequencies missed the measured ones by 13% in the median and were mostly too high, most of all in the magnets Fe and FeSn, at 1.7 and 2.6 times the measured."}, "notes": ["BoltzTraP2 interpolated the bands from 462 irreducible k-points. The sums over the Fermi surface are at 300 K, without spin–orbit coupling. The plasma frequency is Drude's, unscreened. All electrons are taken to have one mean free path λ, which isn't calculated. Correlations that make electrons heavier are left out."], "structure": {"cell": {"a": 3.339, "c": 9.418}, "sites": [["Hf", "1a", 0, 0, 0], ["Hf", "2g", 0, 0, 0.3287], ["Ir", "2h", 0.5, 0.5, 0.1672], ["Zn", "1d", 0.5, 0.5, 0.5]], "relaxed_in": "r²SCAN", "starting_structure": "a calculated one from the Alexandria database"}, "values": {"plasma_frequency_eV": 4.86, "rms_fermi_velocity_1e5_m_per_s": 5.3, "resistivity_times_mean_free_path_1e-16_ohm_m2": 11.6, "lowest_plasma_frequency_eV": 3.04, "highest_plasma_frequency_eV": 5.55, "resistivity_times_mean_free_path_along_best_axis_1e-16_ohm_m2": 9.09, "resistivity_times_mean_free_path_along_worst_axis_1e-16_ohm_m2": 26.5}, "ground_state": {"method": "r²SCAN", "program": "dft", "energy_above_hull_meV_per_atom": 84, "magnetic_order": "none"}, "notes_on_the_results": {"notes": ["The plasma frequency is 5.55 eV in the ab plane and 3.04 along c, with a root mean square of 4.86. On their own k-mesh, these sums have 0.56 states per eV and atom at the Fermi level.", "The resistivity times λ is 9.09 × 10⁻¹⁶ Ω m² in the ab plane and 26.5 along c, with a harmonic mean of 11.6."]}, "run_times": {"this_property": ["r²SCAN single point with band energies, 4 runs (6 atoms, 432 k-points): from 16 s (bands at 84 k-points) to 37 s (bands at 320 k-points) on 4 vCPUs (Intel Xeon), summing to 1.8 min.", "r²SCAN single point with band energies (6 atoms, 432 k-points, bands at 462 k-points): 11 s on 16 vCPUs (Intel Xeon).", "BoltzTraP2, band interpolation and Boltzmann transport, 3 runs (6 atoms, 6 bands): from 6 s (84 irreducible k-points) to 10 s (462 irreducible k-points) on 4 vCPUs (AMD EPYC), summing to 24 s.", "Together these used 12 vCPU-minutes."]}}